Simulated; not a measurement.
{"formula": "Cu2MgSiSe3S", "space_group": "Cm", "property": "point defect", "of": {"defect": "F on Se's site", "site": ["Se", "4b", 0.1235, 0.2298, 0.7423]}, "method": {"name": "DD-RSH-CAM supercell at one k-point, with the atoms held where r²SCAN left them after a search in PBEsol, and corrected for its size", "program": "VASP 6.6.1, with our DFT code for the band gap and the permittivities, and pydefect 0.10.1 for the correction", "known_error": "Seventeen donors' levels were 0.19 eV from measured ones on average, but the six deeper than 0.1 eV were 0.4 off and the worst 1.7."}, "notes": ["Charges from +1 to −1 were calculated, in a supercell of 48 atoms whose images lie 10.3 Å apart. There, at one mean-value k-point, away from Γ, VASP relaxed twelve defect structures with PBEsol, and then, with r²SCAN, the best at each charge that the defect held. A relaxation stops, often at its first step in the second functional, once it is predicted to gain under 4 meV more in the first or 8 meV in the second, and that gain is counted. One that runs out of steps may have up to 50 meV left. The size correction (after Kumagai and Oba) uses a static permittivity of 8.8 to 9.1 by axis. Of two sites it is on the one that is lowest at a charge of +1, by 0.06 eV in PBEsol. Its other charges were started only there, and on another site its levels may differ.", "Only the nearest neighbours are listed, so longer bonds may be left out.", "The remaining notes are on the crystal's structure and ground state.", "r²SCAN puts Cu's and Ag's filled d levels too high, so such a compound's gap is typically 0.6 to 1.1 eV too narrow, and can close."], "caution": "Some of these results are doubtful; see the notes after them.", "values": {"host_band_gap_eV": 2.85, "stable_charges": [1, -1], "transition_levels": [{"charges": "+1/-1", "above_valence_band_eV": 1.98, "below_conduction_band_eV": 0.88}]}, "structure": {"cell": {"a": 7.922, "b": 7.937, "c": 6.629, "beta": 126.18}, "sites": [["Cu", "4b", 0, 0.2359, 0], ["Mg", "2a", 0.4812, 0, 0.4739], ["Si", "2a", 0.9988, 0, 0.4828], ["Se", "2a", 0.6395, 0, 0.2252], ["Se", "4b", 0.1235, 0.2298, 0.7423], ["S", "2a", 0.0955, 0, 0.2384]], "relaxed_in": "r²SCAN", "starting_structure": "a calculated one from the Open Quantum Materials Database"}, "ground_state": {"method": "r²SCAN", "program": "our DFT code", "energy_above_hull_meV_per_atom": 20, "magnetic_order": "none"}, "notes_on_the_results": {"notes": ["VASP then ran DD-RSH-CAM on four of the defect's structures and on the perfect cell, with the atoms held. Those are the states that were stable in r²SCAN or might become so, and the hybrid hasn't tested any other charge. The valence-band top is the perfect cell's highest level, moved by r²SCAN's step from its k-point to the true top, and the gap of 2.9 eV is DD-RSH-CAM's by our DFT code. DD-RSH-CAM's share of exact exchange falls from 100% at short range to 14% at long range, which is the inverse of the crystal's electronic permittivity, and is half way between at 0.4 Å. In our tests DD-RSH-CAM gives Cu₂O its measured gap, but makes those of CuCl, CuBr and CuI 0.5 to 0.8 eV too wide.", "As the Fermi level rises through the gap, the defect's charge goes from +1 to −1. (+1/−1) lies 1.98 eV above the valence-band top and 0.88 eV below the conduction-band bottom. It takes more than one electron at once (negative U), and there the charge 0 lies 0.38 eV higher.", "Counting from the valence-band top, the study from r²SCAN's energies, in HSE06's gap of 2.2 eV, has (+1/−1) at 1.42 eV. That puts (+1/−1) 0.80 eV below HSE06's conduction-band bottom.", "At a charge of +1, it has 1 Si at 1.72 Å and 1 Mg at 2.11 Å, where Se had 1 Si at 2.29 Å, 2 Cu at 2.42 Å and 1 Mg at 2.58 Å (of which 2 Cu are now 3.61 to 3.65 Å away), and lies 0.9 Å off the site. At a charge of −1, it has 1 Mg at 1.86 Å and 2 Cu at 2.26 to 2.37 Å, where Se had 1 Si at 2.29 Å, 2 Cu at 2.42 Å and 1 Mg at 2.58 Å (of which 1 Si is now 3.12 Å away), and lies 1.0 Å off the site, and one Mg atom has moved 0.8 Å towards the defect's site.", "At a charge of +1, DD-RSH-CAM leaves a force of 0.7 eV/Å, net of any in the perfect cell, on an atom, so that state might gain up to some tenths of an eV by relaxing."]}, "run_times": {"this_property": ["Our DFT code, r²SCAN DFPT permittivity and Born charges with their ground state (8 atoms, 128 k-points, further k-points of its own for the field's response): 37 s on 16 vCPUs (AMD EPYC).", "Our DFT code, RPA@r²SCAN dielectric matrix at one q-point with its ground state (8 atoms, 4 k-points, 702 empty bands, 150 eV screening cutoff): 24 s on 16 vCPUs (AMD EPYC).", "Our DFT code, DD-RSH-CAM single point (8 atoms, 100 k-points): 80 s on 16 vCPUs (AMD EPYC).", "Our DFT code, DD-RSH-CAM's screened stand-in single point with band energies (8 atoms, 100 k-points, bands at 3 k-points): 2.2 min on 16 vCPUs (AMD EPYC).", "Our DFT code, r²SCAN single point (8 atoms, 60 k-points): 13 s on 4 vCPUs (AMD EPYC).", "Our DFT code, HSE06 single point with band energies (8 atoms, 100 k-points, bands at 3 k-points): 94 s on 16 vCPUs (AMD EPYC).", "Our DFT code, r²SCAN single point with band energies (8 atoms, 5×5×5 k-mesh, bands at 4 k-points): 16 s on 4 vCPUs (AMD EPYC).", "Our DFT code, r²SCAN DFPT Γ-point phonons, permittivity and Born charges with their ground state (8 atoms, 128 k-points, further k-points of its own for the field's response): 67 s on 16 vCPUs (AMD EPYC).", "pydefect, finite-size charge corrections, 16 runs: 2 to 3 s each on 4 vCPUs (AMD EPYC), summing to 38 s.", "Its runs, timed or not, include those on the perfect crystal, and the semilocal search for the defect's structures."]}}